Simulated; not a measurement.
{"formula": "YPd2In", "space_group": "P6_3/mmc", "property": "optical response and colour of a metal", "method": {"name": "r²SCAN", "program": "dft", "known_error": "In our tests on 21 metals, its reflectance near 633 nm missed the measured one by 4 percentage points in the median, but by 19 to 28 in copper, TiN and AuAl₂, and in an earlier test by 38 in VN."}, "notes": ["The spectrum is that of independent particles, without local fields or spin–orbit coupling. The free electrons' damping isn't calculated, but taken as 0.1 eV. The transitions between bands are smeared by 0.1 eV, and their lifetimes, which would smooth peaks and dips, are left out.", "A reflectance is a flat surface's at normal incidence, and the colour is that of its mirror reflection in daylight. They and ε are means over polarisations. The film is free-standing and has that mean ε, and the sunlight is AM1.5G. The sphere is far smaller than the wavelength, and a value for a range is a mean over photon energy. The dip is the lowest clear local minimum from 390 to 750 nm, and its place is only rough.", "The lowest plasmon is taken as the first energy at which ε₁ rises through zero with an ε₂ under 2, or under 5 if that zero is sharp. The strongest peak of energy loss can lie far higher. Over 8 eV ε₁ often grazes zero, so the plasmon can be many eV wide, and another zero could have counted. Its energy hasn't been tested against measurement."], "structure": {"cell": {"a": 4.575, "c": 8.913}, "sites": [["Y", "2c", "1/3", "2/3", 0.25], ["Pd", "4f", "1/3", "2/3", 0.5856], ["In", "2a", 0, 0, 0]], "relaxed_in": "r²SCAN", "starting_structure": "a calculated one from the Alexandria database"}, "values": {"unscreened_plasma_energy_of_free_electrons_eV": 5.26, "least_unscreened_plasma_energy_over_polarisations_eV": 4.33, "polarisation_of_plasmon_and_onset": "across c", "lowest_plasmon_eV": 11.69, "interband_onset_eV": null, "reflectance_percent": {"450 nm": 37, "550 nm": 38, "633 nm": 58, "650 nm": 63}, "permittivity_at_633_nm": {"ε1": -4.8, "ε2": 6.3}, "dip_in_reflectance": {"wavelength_nm": 420, "reflectance_percent": 37}, "interband_ε2": {"0.5 eV": 84, "0.75 eV": 27, "1 eV": 19, "1.25 eV": 14, "1.5 eV": 9.7, "2 eV": 5.8, "3 eV": 8.8, "5 eV": 7.1}, "plasmonic_quality_−ε1/ε2_at_633_nm": 0.76, "colour_CIELAB": {"L*": 71, "a*": 11, "b*": 5, "C*": 13}, "sunlight_absorbed_by_an_opaque_piece_percent": 37, "daylight_through_a_10_nm_film_percent": 50, "width_of_hyperbolic_range_eV": 0.0, "absorption_of_a_small_sphere_in_water_um2_per_um3": {"400 to 700 nm": 27, "700 to 1350 nm": 5.3}, "mean_interband_ε2_from_800_to_2500_nm": 25}, "ground_state": {"method": "r²SCAN", "program": "dft", "energy_above_hull_meV_per_atom": 0, "magnetic_order": "none"}, "notes_on_the_results": {"notes": ["The free electrons' plasma energy is 5.26 eV (5.7 across c and 4.3 along c). The plasmon is given for light polarised across c, where the crystal conducts best. That polarisation's ε₁ first rises through zero at 2.34 eV, but with an ε₂ of 7.0 that is too damped to count as a plasmon. The lowest zero that is sharp, or has little loss, is the plasmon at 11.69 eV.", "Up to 8 eV, the mean ε₂ of the transitions between bands has local peaks of 10 at 3.4 eV and 4.7 at 7.3 eV. For light polarised across c, the ε₂ of the transitions between bands is already over 1 at 0.3 eV, the lowest energy that is looked at, so no onset is given. A clear window, in which it stays under 1 just above the plasmon, is looked for only where the plasmon lies under 5 eV.", "At 633 nm, by axis, ε is −5.8 + 5.0i across c and −2.8 + 8.9i along c. Depending on the polarisation, it reflects 64% across c and 48% along c, a contrast of 15 points by the unrounded values.", "Between 0.5 and 5 eV, a small sphere of it in water absorbs with its most prominent peak at 2.06 eV, where its cross-section for each volume is 37 μm² per μm³ and ε is −3.8 + 5.0i for the polarisation that absorbs most. By 5 eV that cross-section has risen further, to 67. The sphere's plasmon needs ε₁ near −3.5 and a small ε₂.", "From 6.19 eV to 7.30 eV, ε₁ is negative for one polarisation and positive for another, and that is the widest of several such stretches. But to count as hyperbolic it has to be larger in size than ε₂ in both, and no such range is 0.05 eV wide. Within that stretch it comes nearest at 7.04 eV, where ε is −0.44 + 4.4i across c and 0.53 + 5.2i along c."]}, "run_times": {"this_property": ["r²SCAN single point with independent-particle optics (8 atoms, 500 k-points, 139 bands, k·p interpolation between the k-points): 37 s on 4 vCPUs (AMD EPYC)."]}}